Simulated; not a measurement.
{"formula": "Na2LiUO4", "space_group": "I4/mmm", "property": "magnetic ordering temperature, exchange couplings and magnons", "method": {"name": "r²SCAN+U (U = 1 eV on uranium) fit to collinear orders' energies, with a classical Monte Carlo", "program": "The DFT code and UppASD 6.0.2", "known_error": "Our tests had too few crystals with such spins to give its error."}, "notes": ["The couplings are from the energies of collinear orders, with the relaxed crystal held. 16 runs were made, in cells of up to 32 atoms. The k-meshes have 24 to 75 points.", "The Curie–Weiss temperature is much rougher than an ordering temperature, and can have the wrong sign where couplings compete.", "With the same couplings, quantum spins S would have mean-field and Curie–Weiss temperatures (S + 1)/S times as large as these classical ones.", "With a U the couplings and magnons may still be too strong. Classical spins order too low, which can hide that in the temperature.", "The remaining notes are on the crystal's structure and ground state.", "The ground state's moments on uranium are the spins alone, without the orbital moments that spin–orbit coupling brings. The real moments on uranium, and their order, may be quite different, or they may vanish.", "In our tests on UO₂, CeO₂ and CeF₃, the gap in r²SCAN+U was about 1 to 3 eV too narrow (against the measured gaps in Chen and Kaltsoyannis, J. Phys. Chem. C 126, 11426, 2022; Lukens et al., Chemical Science, 2023; and Itoh et al., Journal of Luminescence, 2009).", "With spin–orbit coupling a gap in r²SCAN+U is usually too narrow, so it needn't be nearer the real one than the gap without.", "r²SCAN+U can choose the wrong magnetic order, or give one to a crystal that really has none."], "caution": "Some of these results are doubtful; see the notes after them.", "values": {"neel_temperature_K": null}, "structure": {"cell": {"a": 4.528, "c": 10.124}, "sites": [["Na", "4d", 0, 0.5, 0.25], ["Li", "2a", 0, 0, 0], ["U", "2b", 0, 0, 0.5], ["O", "4c", 0, 0.5, 0], ["O", "4e", 0, 0, 0.3026]], "relaxed_in": "r²SCAN+U (U = 1 eV on uranium)", "starting_structure": "a calculated one, made by putting other elements into a structure from the Materials Project or the Crystallography Open Database and relaxing it with the learned potential PET-OMat"}, "ground_state": {"method": "r²SCAN+U", "program": "dft", "energy_above_hull_meV_per_atom": 24, "magnetic_order": "antiferromagnetic"}, "notes_on_the_results": {"notes": ["Because of the f moments of U, none of the figures below is given as a value.", "They are fitted to E = −Σ J e·e over pairs of unit vectors, so a positive J favours parallel spins. There are 5 couplings, out to 9.1 Å, which take in those of longer bonds. Of the couplings, 1 is too small to tell from none, and taken as none. The fit misses the energies by 0.00 meV per spin, where those energies span 4.9 meV per spin. The spins are U 1.0 μB, by the orders' net moments. Spin–orbit coupling is left out, and the functional describes the f moments of U badly, so what follows may be far from the truth.", "The chief couplings in meV, each with the first atom's number of such neighbours and how their spins lie: U–U −1.14 (4 at 4.53 Å, opposed), +0.07 (8 at 5.99 Å, half opposed), 0.00 (4 at 6.40 Å, parallel), −0.02 (4 at 9.06 Å, parallel).", "All of one atom's couplings add up to: U +4.48 meV. In such a sum each counts as positive where it favours this order. In the model, parallel spins lie 4.3 meV per spin above this order, with the structure held.", "In the model this order is stable against every small turn, so no spiral, canting or other order lies lower.", "In a classical Monte Carlo (UppASD) it orders at 7.1 K, against 17 K in mean field. In one direction its order has next to no stiffness, since its layers or chains are hardly coupled or since couplings cancel, and a lone layer or chain of such spins never quite orders. So the Monte Carlo's figure is only an estimate: the temperature at which the order spreads across the finite sample that was simulated, or across one of its layers. Whether and where the real crystal orders would depend on its anisotropy and on quantum fluctuations, which are left out. The Curie–Weiss temperature is −16 K for these classical spins.", "Magnons, by UppASD's linear spin-wave theory without anisotropy: their band is 9.4 meV wide, and long waves travel at 4.3 km/s in the fastest direction. The long waves' speed in the slowest direction couldn't be settled."]}, "run_times": {"this_property": ["r²SCAN+U single point, 10 runs (spin-polarised): from 24 s (16 atoms, 75 k-points) to 1.7 min (32 atoms, 24 k-points) on 4 vCPUs (Intel Xeon), summing to 10 min.", "r²SCAN+U single point, 6 runs (32 atoms, spin-polarised): from 19 s (25 k-points) to 48 s (24 k-points) on 16 vCPUs, summing to 3.1 min.", "UppASD, classical Heisenberg Monte Carlo temperature scan with the model's ground state and spin waves (2 spins and 20 couplings per cell, supercells of some thousands of spins): 71 s on 16 vCPUs (AMD EPYC).", "Together these used 1.9 vCPU-hours."]}}